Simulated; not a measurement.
{"formula": "VWCr", "space_group": "Cmcm", "property": "orbital make-up of the electronic states", "method": {"name": "r²SCAN, with Löwdin's projections of the states", "program": "our DFT code", "known_error": "In our tests on 61 crystals, our DFT code and VASP agreed within 0.05 eV on a centre and 1 point on a share nine times in ten, but another choice of orbitals often changes a share by 10 to 60% of itself, and typically moves a centre by 0.1 eV, or by 0.3 for an early metal's d and 0.7 for a metal's p."}, "notes": ["Our DFT code projects the states on free atoms' orbitals, made orthogonal by Löwdin's method, and our own script averages over energy, so counts and shares are approximate.", "A shell's centre is the mean energy of the middle 80% of its filled states, over all its element's atoms, and its marks are the means around their 10% and 90% points. Its count includes its share of the bonds, so a formally empty shell has one too.", "Energies are from the Fermi level, and states are counted down to −17 eV. A shell may have gaps between its marks, so its centre is a mean and needn't be a level. Weight in a distant band can pull a mark far out, and the centre too.", "Densities of states are of both spins, and are converged to about 5%, except beside narrow peaks and in dips. Those at the Fermi level are averaged over about 0.1 eV, so beside a steep edge they take in its tail.", "The rest of the states lies in shells that aren't named, such as most elements' outer s, or in no orbital, as between the atoms. Most metals' empty p shells aren't projected on, so their neighbours' counts and shares take in part of that weight.", "These states are calculated without spin–orbit coupling, which would split W 5d.", "The remaining notes are on the crystal's structure and ground state.", "r²SCAN puts the magnetic metals Cr, Fe and Co too low in energy beside many of their compounds, so one that has been made can seem unstable, most of all where that element is among its competing phases."], "structure": {"cell": {"a": 4.219, "b": 9.036, "c": 4.249}, "sites": [["V", "4c", 0, 0.0881, 0.25], ["W", "4c", 0, 0.4108, 0.25], ["Cr", "4c", 0, 0.7505, 0.25]], "relaxed_in": "r²SCAN", "starting_structure": "a calculated one from the Alexandria database"}, "values": {"filled_shells": {"V 3d": {"electrons_per_atom": 3.9, "centre_eV": -1.7, "lower_mark_eV": -3.8, "upper_mark_eV": -0.4}, "W 5d": {"electrons_per_atom": 5.0, "centre_eV": -2.64, "lower_mark_eV": -4.3, "upper_mark_eV": -0.9}, "Cr 3d": {"electrons_per_atom": 5.2, "centre_eV": -1.79, "lower_mark_eV": -3.8, "upper_mark_eV": -0.5}}, "states_at_the_fermi_level_per_eV_per_atom": 0.44, "mean_states_per_eV_per_atom_in_ranges_from_the_fermi_level": {"−1.5 to 0 eV": 1.32, "−0.3 to 0 eV": 0.64, "0 to 0.3 eV": 0.38, "0 to 1.5 eV": 0.68}, "shares_at_the_fermi_level_percent": {"V 3d": 35, "Cr 3d": 26, "W 5d": 17, "the rest": 23}, "states_at_the_fermi_level_per_eV_per_atom_of_its_element": {"V 3d": 0.46, "W 5d": 0.22, "Cr 3d": 0.34}}, "ground_state": {"method": "r²SCAN", "program": "our DFT code", "energy_above_hull_meV_per_atom": 74, "magnetic_order": "none"}, "notes_on_the_results": {"notes": ["Within 1.5 eV of the Fermi level the density of states, per eV and atom and averaged over about 0.1 eV, is highest (1.82) at −0.90 eV. It stays above half of that from −2.53 to −0.28 eV, which reaches beyond those 1.5 eV. Within 1.5 eV of the Fermi level it is lowest (0.37) at +0.20 eV."]}, "run_times": {"this_property": ["Our DFT code, r²SCAN single point with density of states (6 atoms, 9×9×9 k-mesh, 4,624-point k-mesh for the density of states): 17 s on 16 vCPUs (Intel Xeon)."]}}